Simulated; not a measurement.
{"formula": "LaLuO3", "space_group": "Pnma", "property": "point defect", "of": {"defect": "V on Lu's site"}, "method": {"name": "HSE06 supercell at one k-point, with the atoms held where r²SCAN left them after a search in PBEsol, and corrected for its size", "program": "VASP 6.6.1, with our DFT code for the band gap and the permittivities, and pydefect 0.10.1 for the correction", "known_error": "Twelve levels of V to Ni in five semiconductors, none an oxide or halide, lay 0.2 eV too near the valence band on average and up to 0.75."}, "notes": ["Charges from +2 to −2 were calculated, in a supercell of 80 atoms whose images lie 11.6 Å apart. There, at one mean-value k-point, away from Γ, VASP relaxed 25 defect structures with PBEsol, and then, with r²SCAN, the best at each charge that the defect held. A relaxation stops, often at its first step in the second functional, once it is predicted to gain under 4 meV more in the first or 8 meV in the second, and that gain is counted. One that runs out of steps may have up to 50 meV left. The size correction (after Kumagai and Oba) uses a static permittivity of 27 to 39 by axis.", "VASP then ran HSE06 on five of the defect's structures and on the perfect cell, with the atoms held. Those are the states that were stable in r²SCAN or might become so, with any other spin that lay lowest in PBEsol but that neither of the two could hold, and the hybrid hasn't tested any other charge. The valence-band top is the perfect cell's highest level, moved by r²SCAN's step from its k-point to the true top, and the gap of 6.4 eV is HSE06's by our DFT code.", "Where V has a partly filled d or f shell, its levels are less sure, since its structures and spins come from semilocal functionals, and a hybrid too can misplace such a shell. Much of the conduction-band bottom lies on La, whose 4f levels r²SCAN misplaces, so the defect's levels are less sure than usual.", "Only the nearest neighbours are listed, so longer bonds may be left out.", "The remaining notes are on the crystal's structure and ground state.", "The gap in r²SCAN is typically 20 to 30% too narrow, by our tests."], "caution": "Some of these results are doubtful; see the notes after them.", "structure": {"cell": {"a": 6.009, "b": 8.373, "c": 5.818}, "sites": [["La", "4c", 0.0491, 0.25, 0.4856], ["Lu", "4a", 0, 0, 0], ["O", "4c", 0.4498, 0.25, 0.62], ["O", "8d", 0.1963, 0.5637, 0.6947]], "relaxed_in": "r²SCAN", "starting_structure": "a calculated one from the Materials Project"}, "values": {"host_band_gap_eV": 6.36, "stable_charges": [2, 1, 0, -1], "transition_levels": [{"charges": "+2/+1", "above_valence_band_eV": 1.56, "below_conduction_band_eV": 4.8}, {"charges": "+1/0", "above_valence_band_eV": 2.46, "below_conduction_band_eV": 3.9}, {"charges": "0/-1", "above_valence_band_eV": 3.85, "below_conduction_band_eV": 2.51}]}, "ground_state": {"method": "r²SCAN", "program": "our DFT code", "energy_above_hull_meV_per_atom": 0, "magnetic_order": "none"}, "notes_on_the_results": {"notes": ["As the Fermi level rises through the gap, the defect's charge goes from +2 to +1, then 0, then −1. (+2/+1) lies 1.56 eV above the valence-band top and 4.80 eV below the conduction-band bottom. (+1/0) lies 2.46 eV above the valence-band top and 3.90 eV below the conduction-band bottom. (0/−1) lies 3.85 eV above the valence-band top and 2.51 eV below the conduction-band bottom.", "Counting from the valence-band top, the study from r²SCAN's energies, in the same gap, has (+2/+1) at 2.20 eV; (+1/0) at 2.82 eV; (0/−1) at 3.87 eV.", "At a charge of +2, it has 6 O at 1.91 to 1.97 Å, where Lu had 6 O at 2.20 to 2.23 Å. At a charge of +1, with one unpaired electron and 91% of the atoms' spin on one V, it has 6 O at 1.91 to 2.06 Å, where Lu had 6 O at 2.20 to 2.23 Å. At a charge of 0, with two unpaired electrons and 97% of the atoms' spin on one V, it has 6 O at 2.07 to 2.10 Å, where Lu had 6 O at 2.20 to 2.23 Å. At a charge of −1, with three unpaired electrons and 97% of the atoms' spin on one V, it has 6 O at 2.18 Å, where Lu had 6 O at 2.20 to 2.23 Å.", "HSE06 often makes so wide a gap too narrow, by a few tenths of an eV or, in the widest, by over 2 eV, so levels may lie further from one edge or both than is given, and one just inside the true gap may be missed."]}, "run_times": {"this_property": ["Our DFT code, r²SCAN single point (20 atoms, 36 k-points): 9 s on 4 vCPUs (Intel Xeon 6975P-C).", "Our DFT code, HSE06 single point with band energies (20 atoms, 24 k-points, bands at 1 k-point): 79 s on 16 vCPUs (AMD EPYC).", "Our DFT code, r²SCAN single point with band energies (20 atoms, 64 k-points, bands at 4 k-points): 56 s on 4 vCPUs (Intel Xeon).", "Our DFT code, r²SCAN DFPT Γ-point phonons, permittivity and Born charges with their ground state (20 atoms, 36 k-points, further k-points of its own for the field's response): 2.8 min on 4 vCPUs (Intel Xeon 6975P-C).", "pydefect, finite-size charge corrections, 26 runs: 2 to 6 s each on 4 vCPUs, summing to 72 s.", "Its runs, timed or not, include those on the perfect crystal, and the semilocal search for the defect's structures."]}}